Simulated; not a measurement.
{"material": "AlN/Al₀.₇₅Ga₀.₂₅N on GaN(0001)", "family": "junctions of wurtzite nitrides and oxides", "design": {"substrate": "GaN", "face": "0001", "first": "AlN", "second": "Al0.75Ga0.25N"}, "junction": "AlN/Al₀.₇₅Ga₀.₂₅N on GaN(0001)", "substrate": "GaN", "face": "0001", "method": "VASP. Each layer is strained to the substrate's lattice and relaxed in r²SCAN+rVV10. Its band edges are HSE06's, plus the shift that spin–orbit coupling gives the valence edge in r²SCAN. A superlattice of the two, relaxed in r²SCAN, lines them up. An alloy's conduction edge is the centre of its lowest unfolded valley.", "check_against_measurements": {"summary": "Against ten measured wurtzite junctions, all with GaN or ZnO as one side, changes in the barrier for holes were worse than predicting none. That comes from ScAlN on GaN, which missed a second-hand value (Jin et al., 2020, as quoted by Lonergan et al., 2026) by 0.79 eV. Our DFT code gives the same barrier within 0.01, and the cause is unchecked. Scandium was left out of these rules after that was seen. The other nine missed by 0.07 on average, where their measured barriers average only 0.11 and none is over 0.25, so they miss the bar too. Of four barriers for electrons, two came out at about half the measured value, and one at over twice it. Larger barriers are unchecked, and the gaps weren't scored.", "properties": {"barrier for electrons": {"bar": "missed, with only four measured junctions against the six needed, which were 0.18 eV off on barriers that average 0.33", "least_change_taken_as_resolved": "0.35 eV"}, "barrier for holes": {"bar": "missed, with an error in a change of 0.25 eV, or 0.09 without one junction with scandium, where predicting no change has 0.17 and the bar is half of that", "least_change_taken_as_resolved": "0.35 eV"}}, "failed": {"barrier for holes, counting one junction with scandium, which was then left out of the family": "an error in a change of 0.25 eV, against a bar of 0.09 and 0.17 for predicting no change"}}, "limits": "The atoms are at rest and the interfaces abrupt. Each layer is taken as coherent and uniform, whether or not it could be grown so. This method's gaps are mostly too small, by up to about 0.3 eV in cubic III–V compounds, 0.5 in cubic II–VI ones and 0.9 in ZnO, so it can close a narrow gap that is really open. On this polar face the layers' polarisation gives them fields. The barriers are the steps at the interfaces, without those. An alloy's small cell can split its top valence bands without any strain, which lifts its valence edge. The small cell also mixes the valleys, so the conduction edge can lie 0.3 eV above the cell's lowest level, and is then uncertain by about 0.1. The line-up is the mean over two cuts of the alloy's cell, of which the first is shown.", "definition": "A barrier is the step in energy that a carrier meets in passing from the first layer into the second, as the mean of the superlattice's two interfaces. For electrons it is the second layer's conduction edge less the first's, and for holes the first layer's valence edge less the second's.", "barriers_eV": {"HSE06": {"electrons": -0.446, "holes": -0.09}, "HSE06 with spin–orbit coupling": {"electrons": -0.446, "holes": -0.09}}, "alignment_as_calculated": "of type I, with both carriers in the second layer, though its smaller barrier is near enough to zero for the method's error to change the type", "fields_along_0001_in_the_superlattices_layers_MV_per_cm": [2.1, -2.3], "first_layer": {"material": "AlN", "cell": "four atoms", "unstrained_a_by_Vegards_law_A": 3.102, "mean_strain_in_plane_percent": 2.58, "strain_along_growth_axis_percent": -1.56, "mean_tensile_stress_in_plane_GPa": 11.5, "mean_bond_lengths_A": {"Al–N": 1.913}, "band_gap_eV": {"HSE06": 5.08, "HSE06 with spin–orbit coupling": 5.08}, "HSE06_valleys_above_conduction_edge_eV": {"Γ": [0.0], "U": [1.04, 1.04, 1.04], "K": [1.26], "M": [1.55, 1.55, 1.55]}, "r2SCAN_splitting_of_top_two_valence_bands_eV": 0.531, "structure_before_relaxing": {"cell_A": [[3.182, 0.0, 0.0], [-1.591, 2.756, 0.0], [0.0, 0.0, 4.895]], "symbols": ["Al", "N", "Al", "N"], "positions_A": [[0.0, 1.837, 1.224], [0.0, 1.837, 3.059], [1.591, 0.919, 3.671], [1.591, 0.919, 0.612]]}, "structure_after_relaxing": {"cell_A": [[3.182, 0.0, 0.0], [-1.591, 2.756, 0.0], [0.0, 0.0, 4.892]], "symbols": ["Al", "N", "Al", "N"], "positions_A": [[0.0, 1.837, 1.189], [-0.0, 1.837, 3.092], [1.591, 0.919, 3.635], [1.591, 0.919, 0.646]]}}, "second_layer": {"material": "Al0.75Ga0.25N", "cell": "one special quasirandom structure of 32 atoms", "unstrained_a_by_Vegards_law_A": 3.122, "mean_strain_in_plane_percent": 1.92, "strain_along_growth_axis_percent": -0.91, "mean_tensile_stress_in_plane_GPa": 8.8, "mean_bond_lengths_A": {"Al–N": 1.91, "Ga–N": 1.961}, "band_gap_eV": {"HSE06": 4.545, "HSE06 with spin–orbit coupling": 4.544}, "HSE06_valleys_above_conduction_edge_eV": {"Γ": [0.0], "U": [1.35, 1.35, 1.35], "K": [1.8], "M": [1.9, 1.92, 1.9]}, "r2SCAN_splitting_of_top_two_valence_bands_by_strain_and_the_cells_low_symmetry_eV": 0.31, "structure_before_relaxing": {"cell_A": [[6.364, 0.0, 0.0], [-3.182, 5.511, 0.0], [0.0, 0.0, 9.932]], "symbols": ["Al", "N", "Al", "N", "Al", "N", "Ga", "N", "Al", "N", "Ga", "N", "Al", "N", "Al", "N", "Al", "N", "Al", "N", "Al", "N", "Ga", "N", "Al", "N", "Al", "N", "Ga", "N", "Al", "N"], "positions_A": [[0.0, 1.837, 1.241], [0.0, 1.837, 3.104], [1.591, 0.919, 3.724], [1.591, 0.919, 0.621], [0.0, 1.837, 6.207], [0.0, 1.837, 8.07], [1.591, 0.919, 8.69], [1.591, 0.919, 5.587], [-1.591, 4.593, 1.241], [-1.591, 4.593, 3.104], [0.0, 3.674, 3.724], [0.0, 3.674, 0.621], [-1.591, 4.593, 6.207], [-1.591, 4.593, 8.07], [0.0, 3.674, 8.69], [0.0, 3.674, 5.587], [3.182, 1.837, 1.241], [3.182, 1.837, 3.104], [4.773, 0.919, 3.724], [4.773, 0.919, 0.621], [3.182, 1.837, 6.207], [3.182, 1.837, 8.07], [4.773, 0.919, 8.69], [4.773, 0.919, 5.587], [1.591, 4.593, 1.241], [1.591, 4.593, 3.104], [3.182, 3.674, 3.724], [3.182, 3.674, 0.621], [1.591, 4.593, 6.207], [1.591, 4.593, 8.07], [3.182, 3.674, 8.69], [3.182, 3.674, 5.587]]}, "structure_after_relaxing": {"cell_A": [[6.364, 0.0, 0.0], [-3.182, 5.511, 0.0], [0.0, 0.0, 9.955]], "symbols": ["Al", "N", "Al", "N", "Al", "N", "Ga", "N", "Al", "N", "Ga", "N", "Al", "N", "Al", "N", "Al", "N", "Al", "N", "Al", "N", "Ga", "N", "Al", "N", "Al", "N", "Ga", "N", "Al", "N"], "positions_A": [[0.001, 1.839, 1.231], [0.003, 1.797, 3.124], [1.591, 0.916, 3.706], [1.594, 0.921, 0.696], [0.0, 1.833, 6.184], [-0.001, 1.875, 8.082], [1.593, 0.921, 8.687], [1.591, 0.914, 5.62], [-1.593, 4.59, 1.22], [-1.627, 4.614, 3.115], [-0.002, 3.675, 3.7], [-0.003, 3.672, 0.652], [-1.596, 4.593, 6.197], [-1.594, 4.553, 8.104], [-0.006, 3.672, 8.695], [-0.035, 3.657, 5.651], [3.18, 1.842, 1.242], [3.179, 1.838, 3.145], [4.773, 0.919, 3.694], [4.77, 0.923, 0.706], [3.183, 1.839, 6.17], [3.182, 1.88, 8.071], [4.77, 0.928, 8.699], [4.774, 0.955, 5.598], [1.593, 4.588, 1.216], [1.626, 4.609, 3.118], [3.184, 3.674, 3.698], [3.185, 3.668, 0.65], [1.598, 4.593, 6.197], [1.593, 4.555, 8.16], [3.187, 3.671, 8.699], [3.219, 3.657, 5.595]]}}, "superlattice_before_relaxing": {"cell_A": [[6.364, 0.0, 0.0], [-3.182, 5.511, 0.0], [0.0, 0.0, 29.609]], "symbols": ["Al", "N", "Al", "N", "Al", "N", "Al", "N", "Al", "N", "Al", "N", "Al", "N", "Al", "N", "Al", "N", "Al", "N", "Al", "N", "Al", "N", "Al", "N", "Al", "N", "Al", "N", "Al", "N", "Al", "N", "Al", "N", "Al", "N", "Al", "N", "Al", "N", "Al", "N", "Al", "N", "Al", "N", "Al", "N", "Al", "N", "Al", "N", "Ga", "N", "Al", "N", "Ga", "N", "Al", "N", "Al", "N", "Al", "N", "Al", "N", "Al", "N", "Ga", "N", "Al", "N", "Al", "N", "Ga", "N", "Al", "N", "Al", "N", "Al", "N", "Al", "N", "Ga", "N", "Al", "N", "Al", "N", "Al", "N", "Al", "N"], "positions_A": [[0.0, 1.837, 1.189], [0.0, 1.837, 3.092], [1.591, 0.919, 3.635], [1.591, 0.919, 0.646], [0.0, 1.837, 6.081], [0.0, 1.837, 7.984], [1.591, 0.919, 8.528], [1.591, 0.919, 5.538], [0.0, 1.837, 10.974], [0.0, 1.837, 12.877], [1.591, 0.919, 13.42], [1.591, 0.919, 10.431], [-1.591, 4.593, 1.189], [-1.591, 4.593, 3.092], [0.0, 3.674, 3.635], [0.0, 3.674, 0.646], [-1.591, 4.593, 6.081], [-1.591, 4.593, 7.984], [0.0, 3.674, 8.528], [0.0, 3.674, 5.538], [-1.591, 4.593, 10.974], [-1.591, 4.593, 12.877], [0.0, 3.674, 13.42], [0.0, 3.674, 10.431], [3.182, 1.837, 1.189], [3.182, 1.837, 3.092], [4.773, 0.919, 3.635], [4.773, 0.919, 0.646], [3.182, 1.837, 6.081], [3.182, 1.837, 7.984], [4.773, 0.919, 8.528], [4.773, 0.919, 5.538], [3.182, 1.837, 10.974], [3.182, 1.837, 12.877], [4.773, 0.919, 13.42], [4.773, 0.919, 10.431], [1.591, 4.593, 1.189], [1.591, 4.593, 3.092], [3.182, 3.674, 3.635], [3.182, 3.674, 0.646], [1.591, 4.593, 6.081], [1.591, 4.593, 7.984], [3.182, 3.674, 8.528], [3.182, 3.674, 5.538], [1.591, 4.593, 10.974], [1.591, 4.593, 12.877], [3.182, 3.674, 13.42], [3.182, 3.674, 10.431], [0.001, 1.839, 15.908], [0.003, 1.797, 17.802], [1.591, 0.916, 18.384], [1.594, 0.921, 15.373], [0.0, 1.833, 20.861], [-0.001, 1.875, 22.759], [1.593, 0.921, 23.365], [1.591, 0.914, 20.297], [-1.593, 4.59, 15.897], [-1.627, 4.614, 17.792], [-0.002, 3.675, 18.377], [-0.003, 3.672, 15.329], [-1.596, 4.593, 20.874], [-1.594, 4.553, 22.781], [-0.006, 3.672, 23.372], [-0.035, 3.657, 20.328], [3.18, 1.842, 15.919], [3.179, 1.838, 17.822], [4.773, 0.919, 18.372], [4.77, 0.923, 15.383], [3.183, 1.839, 20.848], [3.182, 1.88, 22.748], [4.77, 0.928, 23.377], [4.774, 0.955, 20.275], [1.593, 4.588, 15.893], [1.626, 4.609, 17.795], [3.184, 3.674, 18.376], [3.185, 3.668, 15.327], [1.598, 4.593, 20.874], [1.593, 4.555, 22.837], [3.187, 3.671, 23.376], [3.219, 3.657, 20.272], [0.001, 1.839, 25.863], [0.003, 1.797, 27.757], [1.591, 0.916, 28.338], [1.594, 0.921, 25.328], [-1.593, 4.59, 25.852], [-1.627, 4.614, 27.747], [-0.002, 3.675, 28.332], [-0.003, 3.672, 25.284], [3.18, 1.842, 25.874], [3.179, 1.838, 27.777], [4.773, 0.919, 28.326], [4.77, 0.923, 25.338], [1.593, 4.588, 25.848], [1.626, 4.609, 27.75], [3.184, 3.674, 28.33], [3.185, 3.668, 25.282]]}, "superlattice_after_relaxing": {"cell_A": [[6.364, 0.0, 0.0], [-3.182, 5.511, 0.0], [0.0, 0.0, 29.609]], "symbols": ["Al", "N", "Al", "N", "Al", "N", "Al", "N", "Al", "N", "Al", "N", "Al", "N", "Al", "N", "Al", "N", "Al", "N", "Al", "N", "Al", "N", "Al", "N", "Al", "N", "Al", "N", "Al", "N", "Al", "N", "Al", "N", "Al", "N", "Al", "N", "Al", "N", "Al", "N", "Al", "N", "Al", "N", "Al", "N", "Al", "N", "Al", "N", "Ga", "N", "Al", "N", "Ga", "N", "Al", "N", "Al", "N", "Al", "N", "Al", "N", "Al", "N", "Ga", "N", "Al", "N", "Al", "N", "Ga", "N", "Al", "N", "Al", "N", "Al", "N", "Al", "N", "Ga", "N", "Al", "N", "Al", "N", "Al", "N", "Al", "N"], "positions_A": [[-0.0, 1.83, 1.188], [-0.0, 1.833, 3.089], [1.592, 0.919, 3.639], [1.59, 0.917, 0.622], [-0.0, 1.837, 6.089], [0.0, 1.837, 7.99], [1.591, 0.918, 8.54], [1.592, 0.919, 5.539], [-0.0, 1.837, 10.992], [-0.0, 1.837, 12.894], [1.592, 0.919, 13.441], [1.59, 0.918, 10.441], [-1.597, 4.596, 1.19], [-1.594, 4.594, 3.09], [-0.0, 3.674, 3.633], [0.0, 3.675, 0.682], [-1.591, 4.592, 6.089], [-1.591, 4.592, 7.99], [-0.0, 3.674, 8.542], [-0.0, 3.674, 5.537], [-1.591, 4.593, 10.993], [-1.591, 4.593, 12.894], [0.0, 3.674, 13.447], [-0.0, 3.674, 10.442], [3.182, 1.836, 1.176], [3.182, 1.837, 3.081], [4.772, 0.919, 3.639], [4.773, 0.917, 0.621], [3.182, 1.837, 6.092], [3.182, 1.837, 7.992], [4.773, 0.918, 8.54], [4.772, 0.919, 5.54], [3.182, 1.837, 10.989], [3.182, 1.837, 12.889], [4.772, 0.919, 13.442], [4.773, 0.918, 10.441], [1.597, 4.596, 1.19], [1.594, 4.594, 3.09], [3.182, 3.673, 3.639], [3.182, 3.676, 0.624], [1.591, 4.592, 6.089], [1.591, 4.592, 7.99], [3.182, 3.674, 8.541], [3.182, 3.673, 5.54], [1.591, 4.593, 10.992], [1.591, 4.593, 12.894], [3.182, 3.673, 13.443], [3.182, 3.675, 10.441], [0.001, 1.832, 15.892], [0.002, 1.794, 17.792], [1.592, 0.917, 18.373], [1.593, 0.92, 15.339], [0.001, 1.833, 20.853], [-0.0, 1.875, 22.756], [1.593, 0.92, 23.358], [1.591, 0.916, 20.291], [-1.594, 4.596, 15.891], [-1.627, 4.616, 17.789], [-0.003, 3.674, 18.364], [0.0, 3.674, 15.349], [-1.596, 4.594, 20.862], [-1.594, 4.554, 22.775], [-0.006, 3.673, 23.364], [-0.035, 3.656, 20.323], [3.181, 1.836, 15.9], [3.18, 1.835, 17.811], [4.773, 0.921, 18.366], [4.771, 0.92, 15.343], [3.182, 1.84, 20.84], [3.181, 1.88, 22.745], [4.77, 0.927, 23.368], [4.774, 0.957, 20.273], [1.594, 4.595, 15.894], [1.626, 4.613, 17.796], [3.185, 3.673, 18.362], [3.182, 3.672, 15.342], [1.598, 4.592, 20.864], [1.593, 4.554, 22.834], [3.187, 3.671, 23.367], [3.219, 3.656, 20.265], [0.0, 1.84, 25.856], [0.001, 1.799, 27.754], [1.591, 0.918, 28.323], [1.594, 0.921, 25.329], [-1.594, 4.589, 25.846], [-1.627, 4.611, 27.747], [0.001, 3.676, 28.33], [-0.004, 3.672, 25.281], [3.181, 1.843, 25.867], [3.181, 1.84, 27.775], [4.773, 0.917, 28.32], [4.77, 0.924, 25.335], [1.593, 4.588, 25.838], [1.627, 4.61, 27.744], [3.182, 3.675, 28.327], [3.185, 3.669, 25.277]]}, "run_times": ["r²SCAN+rVV10 relaxation of a strained layer in VASP, 2 runs (4 to 32 atoms): 103 to 1,405 s each on 16 vCPUs (AMD EPYC).", "r²SCAN and HSE06 levels of a strained layer in VASP, 2 runs (4 to 32 atoms): 64 to 1,510 s each on 16 vCPUs (AMD EPYC, Intel Xeon).", "r²SCAN levels of a strained layer, without and with spin–orbit coupling, in VASP, 2 runs (4 to 32 atoms): 24 to 894 s each on 16 vCPUs (AMD EPYC, Intel Xeon).", "r²SCAN relaxation of the superlattice in VASP, 2 runs (96 atoms): 523 to 1,358 s each on 60 vCPUs (AMD EPYC, Intel Xeon)."]}